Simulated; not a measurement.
{"formula": "FeTi4(PO4)6", "space_group": "P-1", "property": "lattice thermal conductivity", "of": {"temperature_K": 600}, "method": {"name": "the phonons' Boltzmann equation with three-phonon, four-phonon and isotope scattering but none by spins, and wave-like tunnelling between branches, on forces from r²SCAN+U", "program": "The DFT code, phono3py 4.13 and FourPhonon 1.3, with our own scripts for the force constants", "known_error": "In our test of r²SCAN near 300 K on 7 crystals with such strongly damped phonons, it was typically a factor of 1.4 from the measured value, and mostly too low. None of those was a metal or a magnet, or held hydrogen."}, "notes": ["Those differ slightly, which adds to the error of any difference between the runs, and can by itself fail a check.", "The crystal is taken as perfectly ordered, and any mixing of its elements on one kind of site, as in a solid solution, would usually lower the conductivity, and greatly if their masses differ widely.", "The conductivity is a mean over directions, for the perfect lattice as it is at 0 K, whether or not that survives to this temperature.", "The force constants were fitted to the forces in 142 randomly displaced supercells, with Born charges found by perturbation theory with PBEsol+U, on the crystal as relaxed in that, with a U of 3.5 eV on Fe.", "The forces are those of the ferromagnetic state that was calculated, at 0 K. Heat that the spins carry is left out, and so is their scattering of phonons. That scattering would lower the lattice's part, above all where the spins are disordered. In our test at 300 K, MnF₂, MnO and MnTe, and NiO and Fe₂O₃ with a U, came out at 0.7 to 1.4 times their measured conductivities, but Cr₂O₃ at 3.4 times.", "The strongest bonds set the cubic forces' share, which says little of a loosely held atom.", "The carriers' medians are weighted by the heat that each mode carries, and that of the free path needn't be the product of the other two. These medians follow whichever modes still carry the heat, so more scattering can raise them.", "Branches are counted from the lowest at each wavevector.", "The phonons' mesh has 125 wavevectors, and a listed mode's share of the heat is that of all its equivalent wavevectors together. The modes nearest Γ also stand for the longer waves that the mesh misses, so their shares, and those of the lowest frequencies, depend on the mesh. The four-phonon rates are sampled at random, so the lifetime and share of a mode that is scattered mostly that way can be far off.", "Tunnelling between branches is in the conductivity, and is left out of the shares of the heat and of the medians.", "The grains' walls are taken to scatter every phonon. The values by axis within one grain have the bulk crystal's tunnelling.", "An element's sites are numbered in the order in which the structure lists them.", "The heat capacity and the diffusivity too are the vibrations' alone.", "Wavevectors q are in the reciprocal axes of the conventional cell.", "The remaining notes are on the crystal's structure and ground state.", "The crystal's structure is within 0.1 Å of space group R-3.", "In our tests on oxides, the gap in r²SCAN with a U missed measured ones by 0.5 eV on average, and was about as often too wide as too narrow.", "r²SCAN+U can choose the wrong magnetic order, or give one to a crystal that really has none.", "With a U, an order of the d orbitals can distort a crystal far more than it really does."], "caution": "Some of these results are doubtful; see the notes after them.", "values": {"conductivity_W_per_m_K": 1.7, "conductivity_by_axis_W_per_m_K": {"a": 1.6, "b": 1.6, "c": 1.5}, "principal_conductivities_W_per_m_K": [1.4, 1.8, 1.8], "isotopically_pure_conductivity_W_per_m_K": 1.7, "conductivity_in_100_nm_grains_W_per_m_K": 1.6, "conductivity_by_axis_within_one_100_nm_grain_W_per_m_K": {"a": 1.6, "b": 1.5, "c": 1.5}, "frequency_below_which_heat_is_carried_in_100_nm_grains_cm-1": {"50%": 76, "90%": 409}, "percent_of_heat_by_the_lowest_three_branches_in_100_nm_grains": 54, "lattice_thermal_diffusivity_mm2_per_s": 0.6, "isochoric_heat_capacity_MJ_per_m3_K": 2.83, "heat_carriers": {"median_free_path_nm": 2.9, "median_speed_km_per_s": 2.8, "median_lifetime_ps": 1.1, "percent_of_heat_capacity_that_carries_half_the_heat": 0.62}, "frequency_below_which_heat_is_carried_cm-1": {"50%": 74, "90%": 394}, "percent_of_heat_by_frequency_cm-1": {"0 to 100": 61, "100 to 200": 17, "200 to 300": 8, "300 to 400": 5, "400 to 500": 5, "500 to 600": 2, "over 600": 4}, "percent_of_heat_by_branch": {"1": 17, "2": 28, "3": 13, "4": 1, "5": 1, "6": 1, "7 to 105": 39}, "modes_that_carry_the_most_heat": [{"branch": 2, "at": "q = (1/5, 0, 0)", "equivalent_wavevectors": 2, "frequency_cm-1": 44, "speed_km_per_s": 4.5, "lifetime_ps": 7.2, "percent_of_heat": 5.9}, {"branch": 2, "at": "q = (0, 1/5, 0)", "equivalent_wavevectors": 2, "frequency_cm-1": 45, "speed_km_per_s": 4.5, "lifetime_ps": 3.7, "percent_of_heat": 3.1}, {"branch": 2, "at": "q = (0, 0, 1/5)", "equivalent_wavevectors": 2, "frequency_cm-1": 44, "speed_km_per_s": 4.5, "lifetime_ps": 3.8, "percent_of_heat": 3.0}, {"branch": 3, "at": "q = (0, 0, 1/5)", "equivalent_wavevectors": 2, "frequency_cm-1": 74, "speed_km_per_s": 6.2, "lifetime_ps": 1.7, "percent_of_heat": 2.7}, {"branch": 2, "at": "q = (1/5, 1/5, 0)", "equivalent_wavevectors": 2, "frequency_cm-1": 46, "speed_km_per_s": 3.7, "lifetime_ps": 5.0, "percent_of_heat": 2.6}, {"branch": 3, "at": "q = (0, 1/5, 0)", "equivalent_wavevectors": 2, "frequency_cm-1": 74, "speed_km_per_s": 6.3, "lifetime_ps": 1.6, "percent_of_heat": 2.5}, {"branch": 3, "at": "q = (1/5, 0, 0)", "equivalent_wavevectors": 2, "frequency_cm-1": 74, "speed_km_per_s": 6.0, "lifetime_ps": 1.7, "percent_of_heat": 2.5}, {"branch": 1, "at": "q = (1/5, 1/5, 0)", "equivalent_wavevectors": 2, "frequency_cm-1": 41, "speed_km_per_s": 3.7, "lifetime_ps": 4.6, "percent_of_heat": 2.4}], "heat_capacity_weighted_anharmonic_linewidth_percent_of_frequency": 7.1, "that_linewidth_without_four_phonon_scattering_percent": 4.6, "cubic_forces_at_classical_thermal_displacements_percent_of_harmonic": 18, "four_phonon_percent_of_heat_carrying_phonons_scattering": 27, "tunnelling_percent_of_conductivity": 60}, "structure": {"cell": {"a": 8.478, "b": 8.512, "c": 8.514, "alpha": 60.6, "beta": 60.71, "gamma": 60.7}, "sites": [["Fe", "1a", 0, 0, 0], ["Ti", "2i", 0.1448, 0.146, 0.1466], ["Ti", "2i", 0.3673, 0.3676, 0.3679], ["P", "2i", 0.0315, 0.7528, 0.4555], ["P", "2i", 0.2469, 0.5437, 0.9687], ["P", "2i", 0.4547, 0.0302, 0.7532], ["O", "2i", 0.0109, 0.1837, 0.3823], ["O", "2i", 0.0508, 0.9202, 0.2642], ["O", "2i", 0.0824, 0.7373, 0.9459], ["O", "2i", 0.1325, 0.301, 0.506], ["O", "2i", 0.1821, 0.383, 0.0091], ["O", "2i", 0.2219, 0.591, 0.4419], ["O", "2i", 0.2604, 0.0499, 0.9186], ["O", "2i", 0.2994, 0.5036, 0.1338], ["O", "2i", 0.3844, 0.0118, 0.1806], ["O", "2i", 0.4104, 0.5562, 0.7797], ["O", "2i", 0.4422, 0.2204, 0.5913], ["O", "2i", 0.4948, 0.867, 0.6986]], "relaxed_in": "r²SCAN+U (U = 2.5 eV on Fe and 1.4 eV on Ti)", "starting_structure": "a calculated one from the Materials Project"}, "ground_state": {"method": "r²SCAN+U", "program": "dft", "energy_above_hull_meV_per_atom": 0, "magnetic_order": "ferromagnetic", "kind_of_order_is_decided_in_this_method": false}, "notes_on_the_results": {"notes": ["The direction of the lowest principal value lies 31° from c.", "The conductivity would be 20% higher without four-phonon scattering, and unchanged in the relaxation-time approximation.", "Our own correction for the longest sound waves, which phono3py's mesh samples poorly, gives 7% of the conductivity.", "Tunnelling isn't calculated again for the mean values without four-phonon scattering, with one isotope of each element and in grains, but is held at 1.0 W/(m K).", "By the fitted force constants, the lowest optical mode at Γ is 81 cm⁻¹, with 93% of its kinetic energy on O (19% on O4 and 18% on O8); and the lowest mode of the waves that double the cell, at q = (0, 0, 1/2), is 46 cm⁻¹, with 64% of its kinetic energy on O (10% on O4), 20% on P (13% on P1) and 15% on Ti (11% on Ti1).", "At 600 K its phonons are strongly damped. Heat then also shifts their frequencies, which is left out, and can change the value by a third or more.", "A separate calculation of its harmonic spectrum, by frozen waves, found no imaginary mode at its own wavevectors.", "The remaining notes are on the crystal's structure and ground state.", "The crystal's relaxation began in space group R-3 with 35 atoms in the primitive cell, and didn't keep that symmetry.", "The magnetic order is undecided, since the lowest states are too close to rank with confidence. The spins lie 8.5 Å or more apart and hardly couple, so they would be paramagnetic at all but the lowest temperatures."]}, "run_times": {"this_property": ["Drawing of randomly displaced supercells: 10 s on 4 vCPUs (AMD EPYC).", "r²SCAN+U single point, 142 runs (spin-polarised): from 44 s (105 atoms, 2 k-points) to 12 min (175 atoms, 4 k-points) on 16 vCPUs, summing to 8.4 h.", "r²SCAN+U single point (140 atoms, 2 k-points, spin-polarised): 36 min on 16 vCPUs (AMD EPYC).", "r²SCAN+U single point, 3 runs (175 atoms, spin-polarised): from 44 min (4 k-points) to 50 min (2 k-points) on 32 vCPUs (AMD EPYC), summing to 2.3 h.", "r²SCAN+U single point, with its SCF unconverged, 3 runs (175 atoms, spin-polarised): from 17 min (2 k-points) to 29 min (4 k-points) on 16 vCPUs (AMD EPYC), summing to 65 min.", "PBEsol+U single point, 2 runs (35 atoms, 3×3×3 k-mesh, spin-polarised): 24 to 36 s each on 16 vCPUs (AMD EPYC).", "PBEsol+U search for the lowest filling of the orbitals (35 atoms, 8 k-points, spin-polarised, light settings): 4.6 min on 4 vCPUs (AMD EPYC).", "PBEsol+U relaxation, 2 runs (35 atoms, spin-polarised): 1.7 min (3×3×3 k-mesh, 11 steps) and 1.9 min (108 k-points, 2 steps) on 16 vCPUs (AMD EPYC).", "PBEsol+U single point with band energies, 2 runs (35 atoms, 108 k-points, spin-polarised): 46 s (bands at 38 k-points) and 78 s (bands at 120 k-points) on 16 vCPUs (AMD EPYC).", "PBEsol+U DFPT permittivity and Born charges with their ground state (35 atoms, 60 k-points, 96-point k-mesh for the field's response in a reduced basis, spin-polarised): 9.6 min on 16 vCPUs (AMD EPYC).", "phono3py and FourPhonon, phonon Boltzmann transport with three-phonon scattering and randomly sampled four-phonon processes, after a fit of force constants to given forces (35 atoms, 125 three-phonon q-points): 31 min on 32 vCPUs (AMD EPYC).", "Together these used 256 vCPU-hours."]}}